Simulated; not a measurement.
{"formula": "CaLa2Co4Ga2", "space_group": "C2/m", "property": "magnetic moments under pressure", "method": {"name": "r²SCAN, from cells of slightly less and more volume with the shape and atoms relaxed, at 0 K", "program": "dft", "known_error": "In our tests of r²SCAN on three strongly magnetic metals, the net moment's fall with pressure was within 12% of the measured one in two of them, but three times too small in YFe₂, and in 29 crystals whose d ln m/d ln V was 1 or more, another meta-GGA found no magnetic order in half, and typically differed by a factor of two in the rest."}, "notes": ["The remaining notes are on the crystal's structure and ground state.", "r²SCAN puts the magnetic metals Cr, Fe and Co too low in energy beside many of their compounds, so one that has been made can seem unstable, most of all where that element is among its competing phases.", "r²SCAN can give a metal moments that are too large, or that the real one lacks, and can choose the wrong order."], "values": {"log_moment_slope_with_log_volume": 1.12, "hydrostatic_bulk_modulus_GPa": 72.1}, "structure": {"cell": {"a": 10.548, "b": 4.243, "c": 8.416, "beta": 107.89}, "sites": [["Ca", "2a", 0, 0, 0], ["La", "4i", 0.3863, 0, 0.6278], ["Co", "4i", 0.0878, 0, 0.6281], ["Co", "4i", 0.2381, 0, 0.9221], ["Ga", "4i", 0.305, 0, 0.2268]], "relaxed_in": "r²SCAN", "starting_structure": "a calculated one from the Open Quantum Materials Database"}, "ground_state": {"method": "r²SCAN", "program": "dft", "energy_above_hull_meV_per_atom": 115, "magnetic_order": "ferromagnetic"}, "notes_on_the_results": {"notes": ["With 2% less and more volume (steps of 0.02 in ln V), and the shape and atoms relaxed, in the same magnetic order, the pressure changes by +1.51 and −1.37 GPa, which is a bulk modulus of 72.1 GPa. Each 1% of volume changes a by 0.45%, b by 0.28% and c by 0.33%, and the angles too.", "The integral of the spin density's size, which is 0.91 μB per atom, changes by −2.27% when squeezed and by +2.23% when stretched, so d ln m/d ln V is 1.12. The net moment changes by −0.047 and +0.048 μB per formula unit."]}, "run_times": {"this_property": ["r²SCAN relaxation in a fixed cell, 7 runs (9 atoms, 480 k-points, spin-polarised): from 45 s (2 steps) to 89 s (4 steps) on 16 vCPUs (Intel Xeon), summing to 8.0 min."]}}